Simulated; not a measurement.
{"formula": "Nb3Mn8Fe", "space_group": "P3m1", "property": "plasma frequency and Fermi velocity", "method": {"name": "r²SCAN", "program": "The DFT code and BoltzTraP2 26.3.1", "known_error": "In our tests on 28 metals, its plasma frequencies missed the measured ones by 13% in the median and were mostly too high, most of all in the magnets Fe and FeSn, at 1.7 and 2.6 times the measured."}, "notes": ["BoltzTraP2 interpolated the bands from 1352 irreducible k-points. The sums over the Fermi surface are at 300 K, without spin–orbit coupling, averaged over magnetic domains. The plasma frequency is Drude's, unscreened. All electrons are taken to have one mean free path λ, which isn't calculated. Correlations that make electrons heavier are left out.", "These are the figures of the magnetic order that is given, and can change much with that order.", "The remaining notes are on the crystal's structure and ground state.", "r²SCAN puts the magnetic metals Cr, Fe and Co too low in energy beside many of their compounds, so one that has been made can seem unstable, most of all where that element is among its competing phases.", "r²SCAN can give a metal moments that are too large, or that the real one lacks, and can choose the wrong order."], "caution": "The crystal's structure or ground state is in some doubt; see the notes after the results.", "values": {"plasma_frequency_eV": 1.05, "rms_fermi_velocity_1e5_m_per_s": 1.01, "resistivity_times_mean_free_path_1e-16_ohm_m2": 50.4, "lowest_plasma_frequency_eV": 0.96, "highest_plasma_frequency_eV": 1.1, "resistivity_times_mean_free_path_along_best_axis_1e-16_ohm_m2": 46.7, "resistivity_times_mean_free_path_along_worst_axis_1e-16_ohm_m2": 59.7}, "structure": {"cell": {"a": 4.945, "c": 7.959}, "sites": [["Nb", "1a", 0, 0, 0], ["Nb", "1a", 0, 0, 0.3751], ["Nb", "1b", "1/3", "2/3", 0.5177], ["Mn", "1c", "2/3", "1/3", 0.4291], ["Mn", "1c", "2/3", "1/3", 0.9355], ["Mn", "3d", 0.4937, 0.5063, 0.183], ["Mn", "3d", 0.8372, 0.1628, 0.6892], ["Fe", "1b", "1/3", "2/3", 0.8727]], "relaxed_in": "r²SCAN", "starting_structure": "a calculated one from the Alexandria database"}, "ground_state": {"method": "r²SCAN", "program": "dft", "energy_above_hull_meV_per_atom": 78, "magnetic_order": "antiferromagnetic"}, "notes_on_the_results": {"notes": ["The plasma frequency is 1.10 eV in the ab plane and 0.96 along c, with a root mean square of 1.05. On their own k-mesh, these sums have 0.58 states per eV and atom at the Fermi level.", "The resistivity times λ is 46.7 × 10⁻¹⁶ Ω m² in the ab plane and 59.7 along c, with a harmonic mean of 50.4.", "The remaining notes are on the crystal's structure and ground state.", "In its magnetic order, a distortion strains the crystal by up to 1.2% and shifts atoms by up to 0.09 Å, which is averaged out in the structure that is given."]}, "run_times": {"this_property": ["r²SCAN single point with band energies, 15 runs (24 atoms, 288 k-points, spin-polarised): from 1.9 min (bands at 70 k-points) to 5.1 min (bands at 270 k-points) on 16 vCPUs (AMD EPYC), summing to 49 min.", "BoltzTraP2, band interpolation and Boltzmann transport, 4 runs (24 atoms, 26 bands): from 9 s (463 irreducible k-points) to 16 s (1,352 irreducible k-points) on 4 vCPUs (AMD EPYC), summing to 45 s.", "Together these used 13 vCPU-hours."]}}